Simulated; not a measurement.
{"material": "amorphous Zr₇₀La₁₆Si₁₄ oxide", "family": "amorphous high-κ oxides", "design": {"base": "Zr", "second": "La", "second_percent": 16, "third": "Si", "third_percent": 14, "fourth": null, "fourth_percent": 0, "nitrogen": 0}, "nominal_atomic_percent": {"La": 5.48, "O": 65.75, "Si": 4.79, "Zr": 23.97}, "method": "One cell of this glass, which learned potentials quenched from the melt and DFT then relaxed. One cell's values scatter about the glass's. Springs kept the hot anions from pairing. So fast a quench leaves more disorder than a real glass has, and the composition may really crystallise or unmix. VASP then calculated the cells in r²SCAN+rVV10 at one k-point, without spin. A cell counts as relaxed if no force is over 0.15 eV/Å. A learned potential proposes how the ions follow a strain or a field, and directions in which it slides are pinned. That can leave one cell's modulus a fifth too high. The moduli are Voigt's averages, an upper bound. Neighbours are counted within 1.32 times the cation's usual distance to its three nearest anions, and their means are over the cations. The mean bond length averages each kind of bond's median. The formation energy is from the elements' crystals and molecules, whose runs had their own cutoff and k-meshes, with no correction. The electrons' responses are plain r²SCAN's. The spectrum is of independent electrons on a finer mesh, with the empty bands raised by HSE06's shift. Tauc's line is fitted where α is 30,000 to 200,000 per cm, and no gap is given where it ends well below the cells' lowest transitions. The index is at 633 nm, from ε∞ in a finite field, with that spectrum's dispersion.", "check_against_measurements": {"summary": "Against measurements on dense films and bulk glasses of oxides and oxynitrides, this method's mean error, and its root-mean-square error in a change, were: density 1% low and 5% (45 cases); Young's modulus 18% low and 21% (29 cases); index 1% high and 3% (34 cases); dielectric constant κ 3% low and 37% (76 cases); Tauc gap 13% low and 23% (31 cases, and 1 with no value). Over amorphous materials of all sorts, they were 1% high and 2% for 50 bond lengths, and 1% high and 13% for 53 coordination numbers. No formation energy or thermal conductivity was compared.", "properties": {"density": {"bar": "met", "least_change_taken_as_resolved": "12%"}, "Young's modulus": {"bar": "missed, with an error in a change of 21% (23% among films), against a bar of 11% and 64% for predicting no change", "least_change_taken_as_resolved": "26%"}, "refractive index": {"bar": "missed, with an error in a change of 4.1% among films, against a bar of 3.5% and 19% for predicting no change", "least_change_taken_as_resolved": "7%"}, "dielectric constant κ": {"bar": "missed, with an error in a change of 37% (45% among films), against a bar of 15% and 90% for predicting no change", "least_change_taken_as_resolved": "57%"}, "Tauc gap": {"bar": "missed, with an error in a change of 23%, against a bar of 9% and 39% for predicting no change", "least_change_taken_as_resolved": "26%"}, "mean bond length": {"bar": "missed, with an error in a change of 2.7% among films, against a bar of 2% and 22% for predicting no change", "least_change_taken_as_resolved": "4%"}, "mean coordination number": {"bar": "missed, with an error in a change of 13% (15% among films), against a bar of 10% and 69% for predicting no change", "least_change_taken_as_resolved": "17%"}}}, "known_limit": "In the comparison with measurements, five of nine films with much La or Zr had a calculated κ of 1.6 to 1.8 times the measured one, though two of LaLuO₃ had a third too little. So a rise in κ that comes from adding either may not be real.", "atoms_in_the_cell": {"La": 4, "O": 64, "Si": 5, "Zr": 24}, "density_g_per_cm3": 5.257, "youngs_modulus_gpa": 129.112, "mean_coordination": 6.333, "mean_bond_length_angstrom": 2.15, "formation_energy_ev_per_atom": -3.587, "static_dielectric_constant": 21.21, "refractive_index": 2.095, "tauc_gap_ev": 5.339, "bulk_modulus_gpa": 120.685, "shear_modulus_gpa": 48.843, "electronic_dielectric_constant": 4.254, "hse06_gap_between_levels_at_gamma_ev": 5.19, "failures": [], "structure_from_the_learned_potential": {"cubic_cell_side_angstrom": 10.752, "positions_angstrom": {"La": [[1.321, 0.313, 0.95], [6.801, 7.689, 8.601], [3.574, 1.988, 8.314], [2.989, 8.914, 2.883]], "O": [[6.362, 1.592, 8.361], [4.98, 9.925, 3.677], [6.435, 3.428, 10.621], [9.803, 1.095, 1.667], [3.275, 0.335, 6.74], [7.91, 9.817, 2.054], [4.505, 1.513, 10.275], [10.669, 8.431, 8.824], [8.843, 3.928, 9.029], [9.293, 4.605, 3.838], [4.251, 7.323, 4.119], [6.708, 5.942, 0.84], [0.476, 3.074, 10.349], [3.417, 4.515, 1.876], [2.638, 2.343, 1.273], [10.635, 2.085, 4.724], [8.542, 3.807, 1.309], [2.106, 6.459, 9.434], [6.603, 7.239, 3.044], [8.112, 1.618, 3.729], [1.357, 4.747, 4.403], [4.529, 2.382, 3.449], [3.914, 7.181, 1.394], [9.321, 9.133, 6.267], [9.692, 6.919, 4.626], [1.026, 2.668, 7.8], [9.87, 4.599, 6.678], [9.738, 1.302, 9.081], [1.555, 0.844, 9.476], [2.281, 8.579, 8.515], [3.276, 4.018, 9.79], [3.828, 6.99, 6.801], [5.738, 1.523, 5.601], [0.645, 3.653, 2.31], [2.164, 0.841, 3.31], [5.758, 1.074, 1.659], [2.244, 4.9, 6.841], [1.406, 7.212, 3.833], [6.265, 8.674, 0.095], [3.812, 9.883, 0.818], [4.575, 9.639, 9.027], [0.318, 0.09, 6.636], [10.64, 6.002, 8.858], [7.736, 9.827, 8.38], [2.331, 9.172, 5.352], [8.224, 6.062, 7.652], [4.721, 3.936, 7.3], [1.043, 7.178, 6.716], [4.738, 6.787, 9.348], [9.591, 7.342, 1.968], [0.727, 5.941, 1.058], [8.566, 0.954, 6.753], [6.012, 4.087, 2.268], [3.978, 4.834, 4.359], [2.512, 2.499, 5.392], [0.075, 10.041, 4.098], [1.581, 8.62, 0.603], [9.88, 9.747, 0.253], [7.725, 0.677, 0.017], [5.571, 9.221, 6.58], [6.878, 4.306, 5.177], [8.569, 7.386, 10.304], [7.305, 10.192, 4.866], [6.931, 7.078, 5.817]], "Si": [[0.463, 2.001, 9.15], [7.071, 4.392, 1.052], [8.814, 10.699, 1.037], [9.44, 5.154, 8.193], [1.068, 7.293, 8.357]], "Zr": [[3.453, 8.189, 10.31], [2.519, 3.033, 3.344], [5.166, 3.492, 5.382], [9.732, 10.119, 8.048], [4.901, 5.957, 2.577], [1.788, 4.301, 0.448], [10.517, 7.612, 0.143], [10.74, 5.858, 3.037], [0.808, 3.619, 6.041], [6.103, 0.828, 3.637], [3.68, 5.43, 8.317], [5.54, 10.556, 10.725], [9.29, 0.368, 4.989], [8.297, 5.666, 5.531], [6.714, 0.189, 6.912], [4.664, 2.727, 1.146], [7.81, 2.287, 9.482], [9.525, 2.848, 2.834], [6.11, 8.417, 4.652], [3.588, 9.137, 7.117], [1.776, 0.496, 5.285], [7.631, 7.804, 1.322], [0.155, 8.386, 5.277], [2.702, 6.254, 5.276]]}}, "structure_relaxed_by_dft": {"cubic_cell_side_angstrom": 10.729, "positions_angstrom": {"La": [[1.434, 0.386, 0.905], [6.814, 7.603, 8.594], [3.559, 1.92, 8.315], [3.019, 8.967, 2.93]], "O": [[6.048, 1.26, 8.519], [5.096, 9.933, 3.56], [6.497, 3.306, 10.359], [9.825, 1.087, 1.689], [3.225, 0.279, 6.758], [7.939, 9.778, 1.873], [4.262, 1.405, 10.353], [0.054, 8.356, 8.851], [8.891, 3.789, 8.995], [9.221, 4.612, 3.791], [4.254, 7.363, 4.217], [7.228, 5.898, 0.283], [0.551, 2.967, 10.407], [3.288, 4.563, 1.942], [2.623, 2.384, 1.349], [10.659, 2.121, 4.783], [8.471, 3.677, 1.318], [2.032, 6.124, 9.435], [6.524, 7.11, 2.921], [8.116, 1.655, 3.806], [1.318, 4.778, 4.434], [4.59, 2.492, 3.391], [3.894, 7.163, 1.481], [9.366, 9.152, 6.426], [9.641, 6.906, 4.625], [1.056, 2.771, 7.862], [9.812, 4.558, 6.613], [9.752, 1.273, 9.055], [1.534, 0.764, 9.366], [2.387, 8.306, 8.631], [3.467, 3.961, 9.965], [3.857, 6.916, 6.853], [5.658, 1.495, 5.583], [0.628, 3.707, 2.321], [2.18, 0.792, 3.367], [5.836, 1.2, 1.579], [2.31, 4.86, 6.848], [1.387, 7.233, 3.83], [6.035, 8.63, 0.112], [3.861, 9.902, 0.83], [4.586, 9.612, 8.938], [0.197, 0.287, 6.758], [10.503, 5.965, 8.794], [7.698, 9.807, 8.349], [2.222, 9.135, 5.419], [8.048, 5.855, 7.631], [4.765, 3.856, 7.363], [1.047, 7.112, 6.724], [4.761, 6.723, 9.384], [9.516, 7.371, 1.955], [0.683, 5.979, 1.063], [8.275, 1.232, 6.923], [5.92, 4.356, 1.849], [3.892, 4.834, 4.392], [2.559, 2.5, 5.412], [10.699, 10.1, 4.255], [1.63, 8.64, 0.696], [10.012, 9.907, 0.091], [7.767, 0.703, 10.636], [5.474, 9.126, 6.442], [6.707, 4.354, 5.036], [8.61, 7.834, 10.207], [7.346, 10.194, 4.921], [7.055, 7.143, 5.742]], "Si": [[0.481, 1.984, 9.133], [7.142, 4.369, 0.721], [8.866, 10.727, 0.939], [9.355, 5.053, 8.14], [1.074, 7.106, 8.385]], "Zr": [[3.618, 8.203, 10.408], [2.501, 3.05, 3.344], [5.053, 3.445, 5.406], [9.749, 10.007, 8.249], [4.759, 5.904, 2.714], [1.769, 4.36, 0.44], [10.542, 7.732, 0.224], [10.706, 5.86, 3.04], [0.835, 3.633, 6.058], [6.133, 0.911, 3.568], [3.724, 5.353, 8.373], [5.623, 10.65, 10.597], [9.247, 0.494, 5.233], [8.24, 5.583, 5.455], [6.534, 0.104, 6.904], [4.619, 2.822, 1.026], [7.81, 2.114, 9.124], [9.496, 2.831, 2.801], [6.164, 8.404, 4.558], [3.548, 9.04, 7.169], [1.704, 0.509, 5.34], [7.561, 7.764, 1.219], [0.104, 8.36, 5.285], [2.665, 6.286, 5.332]]}}, "run_times": ["melt and quench on the learned potential PET-MAD-S 1.6 (with VASP's single points, to correct its pressure), 6 runs (97 to 102 atoms): 3,430 to 7,962 s each on 4 vCPUs (AMD EPYC, Intel Xeon).", "r²SCAN+rVV10 relaxation in VASP, 6 runs (97 to 102 atoms): 520 to 1,988 s each on 16 vCPUs (AMD EPYC).", "r²SCAN response to a field in VASP, 4 runs (97 to 102 atoms): 1,575 to 3,251 s each on 16 vCPUs (AMD EPYC, Intel Xeon).", "r²SCAN+rVV10 force constants in VASP, 4 runs (97 to 102 atoms): 461 to 639 s each on 16 vCPUs (AMD EPYC, Intel Xeon).", "r²SCAN+rVV10 elastic constants in VASP, 6 runs (97 to 102 atoms): 1,227 to 1,945 s each on 16 vCPUs (AMD EPYC, Intel Xeon).", "HSE06 levels in VASP, 4 runs (97 to 102 atoms): 231 to 434 s each on 16 vCPUs (AMD EPYC, Intel Xeon).", "r²SCAN optical spectrum in VASP, 4 runs (97 to 102 atoms): 637 to 1,715 s each on 16 vCPUs (AMD EPYC, Intel Xeon).", "r²SCAN response to a field in VASP (again, by damped steps, as the Born charges had missed their sum rule) (102 atoms): 1,897 s on 16 vCPUs (Intel Xeon)."]}